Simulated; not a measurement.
{"film": "Cu", "face": "Cu(111)", "precursor": "[Cu(iPr-amd)]2", "co_reactants": ["O2", "NH3"], "abbreviations": {"HiPr-amd": "N,N'-diisopropylacetamidine, C8H18N2", "iPr-amd": "N,N'-diisopropylacetamidinate, C8H17N2"}, "about": "A calculated cycle of thermal atomic layer deposition (ALD), in growth on one face of the film itself, so it says nothing of nucleation on another material. Its values are calculated, and use a measurement only where they say so. The precursor and the process may never have been tried, and volatility wasn't calculated. * marks an adsorbed species, (g) a gas and (s) a solid. Formulas show which atoms are joined, and no multiple bonds.", "caveat": "In rev-vdW-DF2's tests of this slab with Cl, CO and an adatom, a finer k-mesh than the energies' moved an energy of adsorption by up to 0.02 eV (1.4%), a wider cell (where the site was the same) by 0.03 eV (2.2%), and more held layers by 0.04 eV (3.0%), where the percentages are of those energies' mean size.", "series": ["Thermal ALD on Cu(111) with O2 and then NH3, in which the metal's precursor changes", "Thermal ALD on Cu(111) from [Cu(iPr-amd)]2, in which the co-reactant changes", "Thermal ALD from [Cu(iPr-amd)]2 and O2 and then NH3, in which the film or its face changes"], "conditions": "[Cu(iPr-amd)]2 at 10 Pa for 2 s, then O2 at 100 Pa for 10 s, then NH3 at 100 Pa for 10 s, each followed by 5 s in vacuum. Single Cu(iPr-amd) units are in equilibrium with larger molecules, which are taken to land as such units with no barrier.", "method": {"slab": "The slab was cut from the crystal at rev-vdW-DF2's lattice (a = 3.608 Å), and is 6.2 Å thick, with its lowest 50% of atoms held.", "dft": "Plane-wave PAW DFT in our DFT code. Each adsorbed fragment and each step was calculated alone on a slab about 11 to 14 Å wide. Learned potentials proposed poses and paths, and rev-vdW-DF2 gave the structures and the adsorbates' harmonic vibrations. r²SCAN+rVV10, optB88-vdW and RPBE are single points on those. optB88-vdW is close kin to rev-vdW-DF2, so their agreement shows little. RPBE has no dispersion, and can leave a molecule unbound on those structures, which acts as a false barrier to its landing, so its kinetics means little for bulky precursors.", "network": "The steps were listed by rule: the loss of each ligand, the scissions of small fragments, chosen transfers of H and of ligands, and the ways to volatile products. A step outside that list may be faster. A metal complex or silane that any of our cycles doses is taken only in the pose in which it lands, even where a step makes it on the face. Some have a form that is lower by 0.2 to about 2 eV, so such a step can be far too slow. A larger ligand breaks down only by the one or two routes that a rough search with the learned potential PET-MAD found easiest, and takes H in one order. That choice matters: for one Ru precursor, adding other cycles' carbon fragments cut the growth 7 to 600 times, and the precursor's own deposition thousands of times.", "rates": "Harmonic transition-state theory, on the adsorbates' own modes less a saddle's lowest, with those under 50 cm⁻¹ raised to that, and ideal gases with their full entropy. There's no tunnelling, and equivalent paths count once. Diffusion and a molecule's landing in its adsorbed state are assumed to have no barrier. An atom joins or leaves a solid, with no barrier, as a bare adatom. On a flat face a lone one usually lies well above the solid, so the last ligand may leave more easily at a real step or island. A metal atom can also do so with one of the face's O, as at a kink, and in a further run with one halogen. Either can give etching, which may or may not be real. Where DFT's layers of a compound film's own elements, or of Al or Zn, gather into islands, atoms also pass straight between those and the solids, which can speed etching as well as growth, though a step's values are a lone adatom's. Other atoms first have to leave theirs.", "simulation": "Our own mean-field rate equations, with 15 sites a nm² and nothing fitted to measurements, ran from the clean face for up to 100 cycles. Residues can go on building up for thousands, so even a growth that isn't marked as still changing may later fall, or stop. By-products never return, one with a metal, Si or B but no C or H leaves no faster than its vapour pressure in that functional allows (where it isn't also a reactant, and the calculated solids and 100 Pa of O2 can make it up; RPBE's is often many powers of ten above the others', and can give false etching), and the face keeps its structure. In a cycle, residues stay on top and block the face, and a solid that their chemical potentials favour is only noted. The precursor was also run by itself, on the steps that all its cycles on this face share, and once more with its metal's carbides, nitrides, oxides and phosphides free to grow and one atomic layer of the film within reach. Any carbon of its own can also become graphite, with no barrier, in a third such run, and in no other. In those three its own O, and its N except on a nitride, are crowded as its other fragments are. No other solid has a surface of its own, so the model can miss the growth of an oxide that ends a real window. The cycles ended sooner only where they repeated exactly, or were very slow to integrate. Any others are marked as still changing if their deposit varied by over 5% plus 0.005 atoms a nm² in the last 30, unless they swing. A swing's mean can depend on the time steps. Bare foreign adatoms that are under 1e-20 a site name no solid, unless the face also holds islands of them, or bare carbon chains.", "crowding": "A fragment's binding weakens as in DFT's layers of it, or of one with the same two or more atoms other than H, and steeply beyond the densest, which a small cell can make too sharp for a large ligand. Any other, and NH3, is raised by the layer's spreading pressure times its van der Waals footprint, and if it's volatile by at most its binding. Any attraction in DFT's layers is left out, unless single atoms gather into islands. A gas with a calculated vapour pressure counts as volatile above 1e-4 Pa, a sharp switch that can itself start or stop the growth. Only this cycle's own layers lend their curves, so another cycle on this face may crowd the same fragment differently. A molecule that may lie on top of the layer takes almost no room, so one that evaporates slowly can pile up past a layer. A metal complex's saddle is raised as its reactants are, and any other by the mean of its two sides. There are no hydrogen bonds between unlike species, so NH3 and H2O are hindered too much. In 5678 of our rev-vdW-DF2 calculations of a fragment or a saddle in a layer of another, made after this rule was chosen, the mean rise was 0.52 eV, and 0.80 eV by this rule, whose mean error was 0.50 eV (77% of the rises' mean size). 40% of those layers were of O, CO, Cl or F, and 75% on pure metals. A full layer can jam, since a step's products need their whole size in it, which can give a false lack of growth. Growth can be very sensitive to those sizes: making one residue 7% smaller cut one cycle's a hundredfold, and giving fragments that differ only in H their own sizes, in place of one, moved some onsets by over 200 K, in several functionals alike. The model also assumes that H crowds only H, that bare metal atoms crowd only each other, that a co-reactant's own O, N, halogen, Si, B, Al or Zn species crowd only each other (but for O beside a halide or oxide precursor), and that all the rest crowd each other. In DFT's layers those groups do crowd each other. The assumption stands in for a real layer's defects and for reactions on top of it, so the groups' amounts can add up to more than a real face holds. One further run has a single group. Where a layer was calculated in two cells, and its lone fragment binds more strongly in the wider one than in the narrower, that gain is left out, as is any smaller repulsion."}, "checks_against_measurements": ["This model missed our pass mark against published processes (70% of each outcome right, and temperatures within 50 K, better than guessing their median and 75% in order). So did an earlier version, whose cases guided its changes. It ran at its own doses, on flat faces, and is fitted to no case, but wasn't built blind to any. Growth counted, self-limited or not, at any temperature that the paper tried, unless one foreign solid stayed favoured. The figures are rev-vdW-DF2's. Its new cases are too few for a pass. Of 6 processes that grew the metal, it grew it in 3, but all of those are just old cases with one more dose. In 6 that grew an oxide or a nitride, it grew no metal, but nothing else either. For 7 precursors, its temperatures of decomposition were a mean 219 K from the published ones (42% of the absolute temperature; +162 K with its sign), or 120 K (23%; +40 K) if their carbon can become graphite, against 85 K for guessing their median. Many of the published ones are only upper bounds, and one is disputed. On the old cases, which are no test of the changes, it grew the metal in 19 of the 24 that did (RPBE in 4, and rev-vdW-DF2 in 2 if every adsorbate crowds every other), and wrongly in 3 of the 11 that didn't. It was off by 78 K (16%; +58 K) in 18 lowest reported temperatures of growth, against 47 K for guessing, and by 267 K (50%; +255 K) in 8 of decomposition, or 126 K (24%; +37 K) with graphite, against 86 K. Temperatures outside 50 to 650 °C count as those ends, and without graphite 9 of the 15 precursors didn't decompose below 650 °C. Most of the processes that grew the metal burn the ligands of Ru, Rh or Ir, and none confirms the model's growth from a chloride, or of a silicide or an aluminide.", "The model also missed our pass mark on published processes for Co, Cu, Ni, Pt, W and four nitrides, with no silicide or aluminide among them. They were listed beforehand, but the model was then changed after runs on closely related cycles, and a few weren't calculated. In rev-vdW-DF2 it grew the metal in 13 of 15 that did (7 if every adsorbate crowds every other, and 4 in RPBE), though two of those were only a Cu precursor's own decomposition. The count stayed at 13 until more of nitrogen's steps were added, which made it 14, but that came after these results had been seen, so the gain is no test. It grew the metal in just 2 of 12 more that had been set aside as poorer tests. It grew a conducting nitride in 2 of 10 that did, and only from 450 °C. Of 28 that gave an oxide, another nitride or nothing, it wrongly grew the conductor in 11 (4 with that crowding), and nothing in 14. With O₂ or O₃ as the only co-reactant, all 12 processes of Co, Cu, Ni and W really gave oxides, but it gave the metal in 7. It was off by a mean 122 K (23% of the absolute temperature; +89 K with its sign) in 11 lowest reported temperatures of growth, most of all on the nitrides, against 79 K for guessing their median. In 11 temperatures of decomposition, many only bounds and none on Cu or Ni, it was off by 264 K (51%; +264 K), or 135 K (26%; +84 K) with graphite, against 66 K. Those figures count as 650 °C the 2 that didn't grow below that, and the 7 that didn't decompose (1 with graphite).", "Against the tabulated enthalpies of 26 whole reactions of 12 precursors (halides, carbonyls and RuO₄), for each molecule of precursor, the mean absolute error was 1.57 eV (47% of the mean size) in rev-vdW-DF2, 1.59 (47%) in r²SCAN+rVV10, 1.94 (57%) in optB88-vdW and 1.76 (52%) in RPBE. Every one was too far uphill in every method, so the methods' spread doesn't show this error. VASP repeated three of them in all but RPBE, and was a further 0.05 to 0.36 eV uphill (2% to 13% of the error). In rev-vdW-DF2, 93 differences between them of over 0.3 eV (5.1 on average) were 15% off, and 95% had the right sign. So rev-vdW-DF2 missed our pass mark (0.5 eV and 15%). For 3 that burn two precursors' ligands, the mean absolute error was 5.53 eV (8.9% of the mean size) in rev-vdW-DF2, 4.46 (7.1%) in r²SCAN+rVV10, 5.67 (9.1%) in optB88-vdW and 4.88 (7.8%) in RPBE. So rev-vdW-DF2 missed our pass mark (the same).", "Against 15 barriers of small molecules on Ru, Rh, Ir and NiAl, derived from measurements (three are those of functionals that match molecular beams, one of them RPBE), the mean absolute error was 0.41 eV (46% of the mean size) in rev-vdW-DF2, 0.50 (55%) in r²SCAN+rVV10, 0.35 (39%) in optB88-vdW and 0.16 (18%) in RPBE. On average rev-vdW-DF2 put the 7 from the gas 0.56 eV (77%) too low, the 5 splittings on the surface 0.29 eV (31%) too low and the 3 recombinations 0.28 eV (22%) too high. In rev-vdW-DF2, 29 differences between them of over 0.2 eV (0.87 on average) were 58% off, and 86% had the right sign. So rev-vdW-DF2 missed our pass mark (0.2 eV and 25%, with differences under 50% off and 85% right in sign). RPBE met it. Trends between faces are barely tested. No measured case had a halogen, a precursor or a large ligand, or was on Mo or a silicide.", "Against 9 binding energies of H, O and small molecules on Ru, Rh and Ir, derived from measurements, the mean absolute error was 0.33 eV (29% of the mean size) in rev-vdW-DF2, 0.49 (43%) in r²SCAN+rVV10, 0.33 (29%) in optB88-vdW and 0.29 (25%) in RPBE. In rev-vdW-DF2, all of them were too strong. RPBE's error is mostly that of NH₃ and two alkanes, which it binds too weakly or not at all. In rev-vdW-DF2, 7 differences between them of over 0.2 eV (0.61 on average) were 25% off, and 100% had the right sign. So rev-vdW-DF2 missed our pass mark (0.2 eV and 25%, with differences under 50% off and 85% right in sign). Trends between faces are barely tested. No measured case had a halogen, a precursor or a large ligand, or was on Mo or a compound."], "this_network": {"fragments": 152, "steps": {"with a saddle": 284, "with no saddle on their lowest proposed path": 1, "with an estimated top": 1}, "layers": 17}, "how_steps_are_given": "Each functional's list is the reaction energy and the barrier (electronic, in eV), and log10 of the rate constant per second at 200, 300 and 400 °C. All are for the bare face, and count from reactants that lie apart, so crowding changes them. A rate is the constant times each reactant's coverage, and a landing's is for one site at its dose's pressure. The bonds and the prefactor are rev-vdW-DF2's, and the prefactor goes with the electronic barrier at 300 °C. The lists of fastest steps rank only scissions, chosen transfers and desorption, and not additions or most other reverse steps, which may be faster.", "cycle": {"simulation": "rev-vdW-DF2's at 125 °C", "outcome": "unlimited growth", "its last cycle's balance for each Cu atom, to two figures, without traces but with side reactions, which an endless supply of gas can make huge": "0.5 [Cu(iPr-amd)]2(g) + 0.5 O2(g) + 0.79 NH3(g) → Cu(s) + 0.37 HiPr-amd(g) + 0.63 CH3CH(CH3)NC(CH3)NC(CH3)CH3(g) + 0.35 NHNH(g) + 0.97 H2O(g)", "route": "One closed route along that cycle's net flows, for one unit of Cu. Others run beside it, so its net reaction needn't be the balance. On balance this route takes up no O2 and NH3.", "net": {"reaction": "1/2 [Cu(iPr-amd)]2(g) → Cu(s) + 1/2 HiPr-amd(g) + 1/2 CH3CH(CH3)NC(CH3)NC(CH3)CH3(g)", "electronic energy, and free energy at 200, 300 and 400 °C with each gas at 1 bar, in eV": {"rev-vdW-DF2": [-0.09, -0.66, -0.77, -0.88], "r²SCAN+rVV10": [-0.15, -0.72, -0.83, -0.95], "optB88-vdW": [-0.02, -0.59, -0.7, -0.81], "RPBE": [-0.32, -0.89, -1.0, -1.11]}, "agreement": "The functionals agree on the sign at 300 °C, where they differ by up to 0.30 eV, or 36% of its mean size.", "by_other_methods": {"about": "Enthalpy at 298 K, partly from measurement. The gases and the solid's free atoms are in each method, in Gaussians, with rev-vdW-DF2's vibrations. The atoms condense by their elements' measured enthalpies of sublimation (CRC Handbook, 2000), and a compound forms from its elements in rev-vdW-DF2. It has no spin–orbit coupling, whose lowering of a heavy atom would put deposition further downhill. No rate or simulation uses it. Against the tabulated enthalpies of 12 reductions of gaseous halides and oxides by H₂, the mean absolute error was 0.46 eV (20% of the mean size) in ωB97M-V, 0.55 (23%) in ωB97M(2) and 0.35 (15%) in CCSD(T). So ωB97M-V missed our pass mark (0.5 eV and 15%). On the 26 reactions by which the slabs' methods were checked, the mean absolute error was 0.72 eV (21% of the mean size) in ωB97M-V, 0.85 (25%) in ωB97M(2) and 0.32 (9.4%) in CCSD(T). On the 3 that burn ligands, the mean absolute error was 1.68 eV (2.7% of the mean size) in ωB97M-V, 1.68 (2.7%) in ωB97M(2) and 0.32 (2.1%) in CCSD(T) (on the 1 that gave a value). No scored case had Rh or Ir.", "enthalpy_at_25_°C_eV": {"ωB97M-V": -0.06, "ωB97M(2)": 0.32}}}, "doses": [{"dose": "[Cu(iPr-amd)]2", "sum": "1/2 [Cu(iPr-amd)]2(g) → Cu(s) + 1/2 HiPr-amd(g) + 1/2 CH3CH(CH3)NC(CH3)NC(CH3)CH3(g)", "steps": [{"step": "[Cu(iPr-amd)]2(g) → 2 Cu(iPr-amd)*", "times": "1/2", "rev-vdW-DF2": [-1.48, 0.0, 3.6, 3.6, 3.5], "r²SCAN+rVV10": [-2.2, 0.0, 3.6, 3.6, 3.5], "optB88-vdW": [-1.76, 0.0, 3.6, 3.6, 3.5], "RPBE": [1.19, 1.19, -14.8, -12.5, -10.8]}, {"step": "Cu(iPr-amd)* → Cu* + iPr-amd*", "rev-vdW-DF2": [0.18, 0.39, 8.2, 8.9, 9.4], "r²SCAN+rVV10": [0.2, 0.37, 8.4, 9.0, 9.5], "optB88-vdW": [0.2, 0.4, 8.0, 8.8, 9.3], "RPBE": [0.36, 0.73, 4.5, 5.8, 6.8], "bonds_at_the_saddle": "Cu–N 3.59 Å", "log10_prefactor": 12.3}, {"step": "iPr-amd* → CH3CH(CH3)NC(CH3)NC(CH3)CH3* + H*", "times": "1/2", "rev-vdW-DF2": [0.65, 1.07, 3.3, 5.0, 6.3], "r²SCAN+rVV10": [0.49, 1.08, 3.2, 5.0, 6.2], "optB88-vdW": [0.74, 1.12, 2.8, 4.6, 5.9], "RPBE": [0.98, 1.2, 2.0, 3.9, 5.3], "bonds_at_the_saddle": "C–H 1.86 Å", "log10_prefactor": 14.5}, {"step": "iPr-amd* + H* → HiPr-amd*", "times": "1/2", "rev-vdW-DF2": [-0.19, 0.75, 5.6, 7.0, 8.0], "r²SCAN+rVV10": [0.04, 0.89, 4.2, 5.8, 7.0], "optB88-vdW": [-0.23, 0.8, 5.2, 6.6, 7.7], "RPBE": [-0.55, 0.78, 5.4, 6.8, 7.8], "bonds_at_the_saddle": "N–H 1.54 Å", "log10_prefactor": 13.6}, {"step": "HiPr-amd* → HiPr-amd(g)", "times": "1/2", "rev-vdW-DF2": [1.07, 1.07, 7.7, 9.5, 10.8], "r²SCAN+rVV10": [1.36, 1.36, 4.6, 6.9, 8.6], "optB88-vdW": [1.24, 1.24, 5.8, 8.0, 9.5], "RPBE": [-0.47, 0.0, 13.0, 13.1, 13.1], "log10_prefactor": 18.9}, {"step": "CH3CH(CH3)NC(CH3)NC(CH3)CH3* → CH3CH(CH3)NC(CH3)NC(CH3)CH3(g)", "times": "1/2", "rev-vdW-DF2": [1.03, 1.03, 9.4, 11.2, 12.4], "r²SCAN+rVV10": [1.54, 1.54, 3.9, 6.7, 8.6], "optB88-vdW": [1.11, 1.11, 8.5, 10.5, 11.8], "RPBE": [-1.11, 0.0, 13.0, 13.1, 13.1], "log10_prefactor": 20.2}, {"step": "Cu* → Cu(s)", "reaction_energy_eV": {"rev-vdW-DF2": -0.81, "r²SCAN+rVV10": -0.97, "optB88-vdW": -0.76, "RPBE": -0.7}}]}]}, "competing_reactions": {"fastest_steps_of_each_reactant_and_ligand": {"Cu(iPr-amd)*": [{"step": "Cu(iPr-amd)* → Cu* + iPr-amd*", "values": "as above"}, {"step": "Cu(iPr-amd)* + O* → Cu(CH3CH(CH3)NC(CH3)NC(CH3)CH3)* + OH*", "rev-vdW-DF2": [-0.63, 0.7, 7.6, 8.7, 9.5], "r²SCAN+rVV10": [-0.54, 0.88, 5.7, 7.1, 8.1], "optB88-vdW": [-0.59, 0.74, 7.2, 8.3, 9.1], "RPBE": [-1.11, 0.41, 10.7, 11.2, 11.6], "bonds_at_the_saddle": "C–H 1.28 Å, H–O 1.32 Å", "log10_prefactor": 14.8}, {"step": "Cu(iPr-amd)* → Cu(CH3CH(CH3)NC(CH3)NC(CH3)CH3)* + H*", "rev-vdW-DF2": [-0.06, 0.79, 6.9, 8.1, 8.9], "r²SCAN+rVV10": [-0.04, 0.82, 6.5, 7.8, 8.6], "optB88-vdW": [-0.01, 0.83, 6.4, 7.6, 8.5], "RPBE": [-0.53, 0.73, 7.5, 8.6, 9.3], "bonds_at_the_saddle": "C–H 1.62 Å", "log10_prefactor": 15.0}, {"step": "Cu(iPr-amd)* → Cu(iPr-amd)(g)", "rev-vdW-DF2": [2.94, 2.94, -11.4, -6.1, -2.4], "r²SCAN+rVV10": [3.56, 3.56, -18.1, -11.6, -7.1], "optB88-vdW": [3.12, 3.12, -13.3, -7.7, -3.8], "RPBE": [1.17, 1.17, 7.4, 9.4, 10.8], "log10_prefactor": 19.7}], "O2*": [{"step": "O2* → 2 O*", "rev-vdW-DF2": [-2.51, 0.09, 12.3, 12.4, 12.5], "r²SCAN+rVV10": [-2.81, 0.12, 12.0, 12.2, 12.4], "optB88-vdW": [-2.51, 0.08, 12.4, 12.6, 12.6], "RPBE": [-2.35, 0.13, 11.9, 12.1, 12.3], "bonds_at_the_saddle": "O–O 1.74 Å", "log10_prefactor": 13.3}, {"step": "O2* → O2(g)", "rev-vdW-DF2": [0.99, 0.99, 6.3, 8.0, 9.2], "r²SCAN+rVV10": [1.16, 1.16, 4.5, 6.6, 8.0], "optB88-vdW": [1.06, 1.06, 5.6, 7.4, 8.7], "RPBE": [0.18, 0.18, 13.0, 13.1, 13.1], "log10_prefactor": 16.8}], "NH3*": [{"step": "NH3* → NH3(g)", "rev-vdW-DF2": [0.68, 0.68, 8.7, 9.7, 10.4], "r²SCAN+rVV10": [0.82, 0.82, 7.1, 8.4, 9.3], "optB88-vdW": [0.68, 0.68, 8.6, 9.6, 10.3], "RPBE": [0.22, 0.22, 13.0, 13.1, 13.1], "log10_prefactor": 15.6}, {"step": "NH3* + N* → NH2* + NH*", "rev-vdW-DF2": [-0.7, 0.43, 8.9, 9.4, 9.7], "r²SCAN+rVV10": [-0.82, 0.46, 8.5, 9.1, 9.5], "optB88-vdW": [-0.7, 0.44, 8.8, 9.3, 9.7], "RPBE": [-0.56, 0.49, 8.2, 8.8, 9.3], "bonds_at_the_saddle": "N–H 1.20 Å, N–H 1.45 Å", "log10_prefactor": 13.2}, {"step": "NH3* + O* → NH2* + OH*", "rev-vdW-DF2": [-0.02, 0.52, 8.2, 9.1, 9.7], "r²SCAN+rVV10": [-0.14, 0.48, 8.6, 9.3, 9.9], "optB88-vdW": [-0.01, 0.5, 8.4, 9.2, 9.8], "RPBE": [0.13, 0.55, 7.8, 8.7, 9.4], "bonds_at_the_saddle": "N–H 2.49 Å, H–O 0.98 Å", "log10_prefactor": 13.6}, {"step": "NH3* → NH2* + H*", "rev-vdW-DF2": [0.54, 1.65, -2.7, -0.1, 1.8], "r²SCAN+rVV10": [0.36, 1.64, -2.7, 0.0, 1.9], "optB88-vdW": [0.57, 1.69, -3.2, -0.4, 1.5], "RPBE": [0.71, 1.77, -4.1, -1.2, 0.9], "bonds_at_the_saddle": "N–H 1.67 Å", "log10_prefactor": 14.4}], "iPr-amd*": [{"step": "iPr-amd* + O* → CH3CH(CH3)NC(CH3)NC(CH3)CH3* + OH*", "rev-vdW-DF2": [0.08, 0.88, 4.9, 6.3, 7.3], "r²SCAN+rVV10": [-0.01, 1.01, 3.6, 5.2, 6.4], "optB88-vdW": [0.16, 0.92, 4.5, 6.0, 7.0], "RPBE": [0.41, 0.94, 4.4, 5.8, 6.9], "bonds_at_the_saddle": "C–H 1.42 Å, H–O 1.13 Å", "log10_prefactor": 14.1}, {"step": "iPr-amd* + NH3* → HiPr-amd* + NH2*", "rev-vdW-DF2": [0.36, 0.81, 3.9, 5.2, 6.1], "r²SCAN+rVV10": [0.4, 0.87, 3.3, 4.7, 5.7], "optB88-vdW": [0.34, 0.79, 4.2, 5.4, 6.3], "RPBE": [0.16, 0.92, 2.7, 4.2, 5.3], "bonds_at_the_saddle": "N–H 1.51 Å, N–H 1.15 Å", "log10_prefactor": 12.3}, {"step": "iPr-amd* → CH3CH(CH3)NC(CH3)NC(CH3)CH3* + H*", "values": "as above"}]}, "the_precursor_alone": {"about": "One dose and purge of the precursor on the clean face at 400 °C, in rev-vdW-DF2's simulation.", "gases_given_off_less_taken_up_per_nm2": {"CH3CH(CH3)NC(CH3)NC(CH3)CH3(g)": 18000, "[Cu(iPr-amd)]2(g)": -10000, "H2(g)": 7600, "HiPr-amd(g)": 2800, "CH3CN(g)": 0.072, "CH3CCH(g)": 0.026, "CH4(g)": 0.018}, "left_on_each_nm2": {}, "one_of_its_routes": "[Cu(iPr-amd)]2(g) → 2 Cu(s) + 2 CH3CH(CH3)NC(CH3)NC(CH3)CH3(g) + H2(g)", "steps": [{"step": "[Cu(iPr-amd)]2(g) → 2 Cu(iPr-amd)*", "values": "as above"}, {"step": "Cu(iPr-amd)* → Cu* + iPr-amd*", "times": "2", "values": "as above"}, {"step": "iPr-amd* → CH3CH(CH3)NC(CH3)NC(CH3)CH3* + H*", "times": "2", "values": "as above"}, {"step": "CH3CH(CH3)NC(CH3)NC(CH3)CH3* → CH3CH(CH3)NC(CH3)NC(CH3)CH3(g)", "times": "2", "values": "as above"}, {"step": "2 H* → H2*", "rev-vdW-DF2": [0.37, 0.91, 4.5, 6.2, 7.4], "r²SCAN+rVV10": [0.67, 1.01, 3.6, 5.4, 6.7], "optB88-vdW": [0.27, 0.94, 4.3, 6.0, 7.2], "RPBE": [0.19, 0.94, 4.3, 6.0, 7.2], "bonds_at_the_saddle": "H–H 1.00 Å", "log10_prefactor": 14.2}, {"step": "H2* → H2(g)", "rev-vdW-DF2": [0.04, 0.04, 11.2, 11.1, 11.0], "r²SCAN+rVV10": [0.05, 0.05, 11.1, 11.1, 11.0], "optB88-vdW": [0.05, 0.05, 11.1, 11.0, 11.0], "RPBE": [-0.02, 0.0, 11.9, 11.6, 11.5], "log10_prefactor": 11.4}, {"step": "Cu* → Cu(s)", "times": "2", "values": "as above"}]}, "by_thermodynamics": {"about": "Each reactant's most favourable overall reaction by itself or with the film, whatever its rate, among the calculated solids and this network's gases, by rev-vdW-DF2's free energy at 300 °C.", "[Cu(iPr-amd)]2": {"reaction": "[Cu(iPr-amd)]2(g) → 2 Cu(s) + 15/2 C(s) + 2 N2(g) + 17/2 CH4(g)", "electronic energy, and free energy at 200, 300 and 400 °C with each gas at 1 bar, in eV": {"rev-vdW-DF2": [-4.0, -11.11, -12.42, -13.7], "r²SCAN+rVV10": [-4.18, -11.29, -12.59, -13.87], "optB88-vdW": [-4.13, -11.24, -12.54, -13.82], "RPBE": [-5.37, -12.48, -13.78, -15.06]}, "agreement": "The functionals agree on the sign at 300 °C, where they differ by up to 1.36 eV, or 11% of its mean size."}, "O2": {"reaction": "4 Cu(s) + O2(g) → 2 Cu2O(s)", "electronic energy, and free energy at 200, 300 and 400 °C with each gas at 1 bar, in eV": {"rev-vdW-DF2": [-2.82, -2.08, -1.93, -1.79], "r²SCAN+rVV10": [-2.95, -2.21, -2.06, -1.92], "optB88-vdW": [-3.21, -2.47, -2.33, -2.18], "RPBE": [-1.99, -1.24, -1.1, -0.95]}, "agreement": "The functionals agree on the sign at 300 °C, where they differ by up to 1.23 eV, or 66% of its mean size."}, "NH3": {"reaction": "NH3(g) → 3/2 H2(g) + 1/2 N2(g)", "electronic energy, and free energy at 200, 300 and 400 °C with each gas at 1 bar, in eV": {"rev-vdW-DF2": [0.84, -0.01, -0.12, -0.24], "r²SCAN+rVV10": [0.99, 0.14, 0.03, -0.09], "optB88-vdW": [0.77, -0.08, -0.19, -0.31], "RPBE": [0.8, -0.05, -0.16, -0.28]}, "agreement": "The functionals disagree on the sign at 300 °C, where they differ by up to 0.22 eV, or 176% of its mean size."}}, "decomposition_in_the_gas": {"method": "Single points in Gaussian bases in our DFT code, on PBE0-D3(BJ) structures, for the single steps that a search with the learned potential OrbMol-v2 found likeliest. Saddles have transition-state theory's rates, and bonds that break without one a ceiling, from rejoining at every collision. The rates are for 10 Pa of the vapour in 100 Pa of N2, and are forward ones alone, so less is lost where the products rejoin. Surfaces, chains and routes of several steps aren't counted, and can be far faster. Against 5 measured rates of silanes' and aluminium alkyls' eliminations at high pressure, the rates were off by a mean factor of 18.1 in ωB97M-V, 19.8 in PBE0-D3(BJ) and 86.0 in r²SCAN-D4. As free-energy barriers, in ωB97M-V, 8 differences between them of over 0.2 eV (0.68 on average) were 29% off, and 100% had the right sign. So ωB97M-V missed our pass mark (tenfold, with differences under 50% off and 85% right in sign). No transition metal's rate was checked, nor the slowing at low pressure. These rates aren't in the simulation.", "[Cu(iPr-amd)]2": {"fastest_at_400_°C": "Cu(iPr-amd) → CuH + CH3CH(CH3)NC(CH3)NC(CH3)CH3", "doubts": ["These are the rates of the route through single Cu(iPr-amd) alone, and neither the vapour's rate nor a ceiling on it: at 300 °C it's mostly oligomers, which may decompose far faster by themselves."], "log10 of the calculated channels' forward rate per second at 200, 300 and 400 °C": {"ωB97M-V": [-9.6, -4.2, -0.9], "PBE0-D3(BJ)": [-11.1, -5.0, -1.5], "r²SCAN-D4": [-12.3, -6.6, -3.1], "ωB97M(2)": [-13.4, -6.9, -2.8]}, "notes_on_the_results": {"doubts": ["The splitting of Cu2(iPr-amd)2 isn't counted as decomposition. In ωB97M-V, under 0.1% of the formula units in 10 Pa are single Cu(iPr-amd) at 100 °C, and under 0.1% at 400 °C. The total lacks their reactions with each other, and the oligomers' own channels."]}}, "O2": {"fastest_at_400_°C": "O2 → 2 O", "log10 of a ceiling on the calculated channels' forward rate per second at 200, 300 and 400 °C": {"ωB97M-V": [-48.3, -38.7, -32.0], "PBE0-D3(BJ)": [-49.1, -39.4, -32.5], "r²SCAN-D4": [-51.4, -41.2, -34.1], "ωB97M(2)": [-47.9, -38.4, -31.7], "CCSD(T)": [-45.8, -36.6, -30.2]}}, "NH3": {"fastest_at_400_°C": "NH3 → NH2 + H", "log10 of a ceiling on the calculated channels' forward rate per second at 200, 300 and 400 °C": {"ωB97M-V": [-38.2, -29.6, -23.6], "PBE0-D3(BJ)": [-36.8, -28.6, -22.7], "r²SCAN-D4": [-36.3, -28.1, -22.3], "ωB97M(2)": [-38.4, -29.8, -23.8], "CCSD(T)": [-37.9, -29.4, -23.5]}}}}, "simulated_growth": {"about": "Simulated every 25 °C. Growth is the metal's atoms a nm² in the last cycle, and counts from 0.15. It's unlimited, as in chemical vapour deposition, if it's over 30 or if a dose of the precursor by itself still deposits over a quarter as much after 200 to 1,900 s of it, on the shared steps, which lack any traps or routes that this cycle's add. That deposit may then still be changing, by tenfold or more. What one reactant deposits otherwise is named at about that share, and etching is a net loss of the metal. Such rates assume an endless supply of gas. Self-limited growth needn't be saturated, since the cycle may clear the residues that stop a reactant by itself. A window is where growth is self-limited, the metal's share of the deposit is within 9 at.% of the film's, the precursor doesn't go on depositing with its residues, and no foreign solid is named. One is named only if it's favoured at the end of every dose (in unlimited growth, of the precursor's), among the elements and the incomplete set of compounds, nearly all binary, that were calculated. The face also has to hold over one atom a nm² of each of its foreign elements, even if only in whole ligands, so a solid may be favoured within a window too. Of several, the one that gains most for each of its atoms is named, though another may be more stable. All four functionals put every checked deposition from a halide, a carbonyl or RuO4 too far uphill, by about half of its enthalpy's mean size, so a lack of growth, or etching, may be false even where they agree.", "doubt": "As the precursor lands, a ligand already lets go of much of its hold on the metal, so its binding includes that, and its first barriers aren't those of the whole molecule. Whether a search finds such a form is partly chance, and can make similar precursors' binding differ by over 2 eV. The precursor's carbon has no sink in the model's main runs, so any that stays shuts the face, and limits the growth by assumption. A lack of deposition by the precursor alone, or a window's upper end, is therefore no sign that it's stable. In the other limit, if its carbon can also become graphite with no barrier, which may be too easy, the precursor alone first goes on depositing at 50 °C in rev-vdW-DF2. Only bare C atoms and chains become graphite, so any other fragments can jam the face, and delay that by over 100 K. Near or below the simulated amounts of NH* and O*, DFT's layers rebuild the face or react, so their saturation is unsure, and a real face may go on reacting.", "rev-vdW-DF2": {"outcomes": {"50 to 75 °C": "no growth of Cu, with solid CuO favoured", "100 °C": "no growth of Cu, with solid Cu3N (which is unstable to its elements at 300 °C, and so stands for an impure film) favoured", "125 to 300 °C": "unlimited growth", "325 to 650 °C": "unlimited growth, with solid C favoured"}, "°C": [100, 150, 200, 250, 300, 350, 400], "Cu in a cycle": [0, 38, 240, 1200, 4300, 12000, 21000], "Cu from the precursor alone, with no sink for its carbon": [5.0, 32, 250, 1200, 4300, 12000, 21000], "Cu from the precursor alone, if its residues can form solids, and its carbon graphite, with no barrier": [5.0, 32, 250, 1200, 4300, 12000, 21000], "C left in broken ligands by its first dose": [4.0, 13, 1.1, 0.5, 0.12, 0.018, 0.015], "at_100_°C_where_the_cycles_give_no_growth": {"left_on_each_nm2": {"NH*": 6.3, "CuO(iPr-amd)*": 1.4, "Cu(CH3CH(CH3)NC(CH3)NC(CH3)CH3)*": 0.24, "N*": 0.052}, "most_limiting_step": "Cu(iPr-amd)* → Cu* + iPr-amd*, in the dose and purge of [Cu(iPr-amd)]2. Its barrier on the bare face is 0.39 eV. Made ten times faster both ways, it raises the growth a few cycles later from 0.0029 to 38, the most of 58 tried that pile up no residue. Over the last 20 of 200 more cycles the mean growth is 21 with that haste, and 0.0023 without. It makes a bare adatom, which real growth may not need."}}, "r²SCAN+rVV10": {"outcomes": {"50 to 75 °C": "no growth of Cu, with solid CuO favoured", "100 °C": "no growth of Cu, with solid Cu3N (which is unstable to its elements at 300 °C, and so stands for an impure film) favoured", "125 °C": "unlimited growth, with solid Cu3N (which is unstable to its elements at 300 °C, and so stands for an impure film) favoured", "150 to 275 °C": "unlimited growth", "300 to 650 °C": "unlimited growth, with solid C favoured"}, "°C": [100, 150, 200, 250, 300, 350, 400], "Cu in a cycle": [0, 25, 5200, 30000, 110000, 210000, 200000], "Cu from the precursor alone, with no sink for its carbon": [5.7, 550, 5900, 31000, 110000, 210000, 200000], "Cu from the precursor alone, if its residues can form solids, and its carbon graphite, with no barrier": [5.7, 550, 5900, 31000, 110000, 210000, 200000], "still_changing_in_the_last_cycle": "100 °C", "earlier_cycles_that_did_grow_where_the_last_doesn't,_if_ten_or_more": {"100 °C": 63}, "C left in broken ligands by its first dose": [11, 10, 10, 10, 4.0, 2.3, 2.2], "at_100_°C_where_the_cycles_give_no_growth": {"left_on_each_nm2": {"NCO*": 8.1, "NH*": 6.3, "CuO(iPr-amd)*": 0.31, "N*": 0.11}, "most_limiting_step": "None was confirmed. Making 2 OH* → H2O* + O* ten times faster both ways raises the growth a few cycles later from 5.7e-06 to 0.0052, the most of 1 tried that pile up no residue, but that gain fades. Over the last 20 of 200 more cycles the mean growth is 3.6e-05 with that haste, and 3.2e-06 without. No other step was followed so long."}}, "optB88-vdW": {"outcomes": {"50 to 100 °C": "no growth of Cu, with solid CuO favoured", "125 °C": "unlimited growth, with solid Cu3N (which is unstable to its elements at 300 °C, and so stands for an impure film) favoured", "150 to 350 °C": "unlimited growth", "375 to 650 °C": "unlimited growth, with solid C favoured"}, "°C": [100, 150, 200, 250, 300, 350, 400], "Cu in a cycle": [0, 62, 430, 2100, 8400, 24000, 55000], "Cu from the precursor alone, with no sink for its carbon": [11, 61, 430, 2200, 8400, 24000, 55000], "Cu from the precursor alone, if its residues can form solids, and its carbon graphite, with no barrier": [11, 61, 430, 2200, 8400, 24000, 55000], "C left in broken ligands by its first dose": [2.7, 9.6, 1.2, 0.52, 0.43, 0.065, 0.022], "at_100_°C_where_the_cycles_give_no_growth": {"left_on_each_nm2": {"O*": 5.5, "NH*": 2.7, "CuO(iPr-amd)*": 1.5}}}, "RPBE": {"outcomes": {"50 to 175 °C": "no growth of Cu, with solid Cu2O favoured", "200 to 300 °C": "no growth of Cu", "325 to 625 °C": "no growth of Cu, with solid C favoured", "650 °C": "unlimited growth, with solid C favoured"}, "°C": [100, 150, 200, 250, 300, 350, 400], "Cu in a cycle": [0, 0, 0, 0, 0, 0, 0], "Cu from the precursor alone, with no sink for its carbon": [0, 0, 0, 0, 0, 0, 0], "Cu from the precursor alone, if its residues can form solids, and its carbon graphite, with no barrier": [0, 0, 0, 0, 0, 0, 0], "C left in broken ligands by its first dose": [0, 0, 0, 0, 0.013, 0.092, 0.44], "at_400_°C_where_the_cycles_give_no_growth": {"left_on_each_nm2": {"Cu(CH3CH(CH3)NC(CH3)NC(CH3)CH3)*": 0.58}, "most_limiting_step": "The face is still slowly filling with C and N, of which the doses remove less than they bring."}}, "rev-vdW-DF2, if every adsorbate crowds every other": {"50 °C": "no growth of Cu, with solid CuO favoured", "75 to 100 °C": "no growth of Cu, with solid Cu3N (which is unstable to its elements at 300 °C, and so stands for an impure film) favoured", "125 to 175 °C": "no growth of Cu", "200 to 250 °C": "unlimited growth", "275 to 300 °C": "unlimited growth, with solid C favoured", "325 °C": "unlimited growth", "350 to 650 °C": "unlimited growth, with solid C favoured"}}, "one_simulated_cycle": {"about": "Cycle 100 of rev-vdW-DF2's simulation at 125 °C, on each nm². Only the largest amounts are given.", "doses": [{"dose": "[Cu(iPr-amd)]2", "gases_given_off_less_taken_up": {"CH3CH(CH3)NC(CH3)NC(CH3)CH3(g)": 5.7, "[Cu(iPr-amd)]2(g)": -4.5, "HiPr-amd(g)": 3.3, "NH3(g)": 1.2, "H2(g)": 0.045}, "left_after_its_purge": {"NH*": 4.2, "Cu(CH3CH(CH3)NC(CH3)NC(CH3)CH3)*": 1.8, "N*": 0.35}}, {"dose": "O2", "gases_given_off_less_taken_up": {"O2(g)": -4.5, "NHNH(g)": 1.9, "N2(g)": 0.35, "H2O(g)": 0.28, "CO2(g)": 0.11, "CH2NH(g)": 0.049, "HCHO(g)": 0.019}, "left_after_its_purge": {"O*": 8.5, "Cu(CH3CH(CH3)NC(CH3)NC(CH3)CH3)*": 1.8, "NH*": 0.09, "N*": 0.074}}, {"dose": "NH3", "gases_given_off_less_taken_up": {"H2O(g)": 8.5, "NH3(g)": -8.2, "NHNH(g)": 1.3, "N2(g)": 0.043, "CH3CH(CH3)NC(CH3)NC(CH3)CH3(g)": 0.019, "CO2(g)": 0.015, "CH3C(CH3)O(g)": 0.011}, "left_after_its_purge": {"NH*": 5.4, "Cu(CH3CH(CH3)NC(CH3)NC(CH3)CH3)*": 1.7, "N*": 0.34}}]}, "simulated_window_up_to_400_°C": {"rev-vdW-DF2": "none", "r²SCAN+rVV10": "none", "optB88-vdW": "none", "RPBE": "none", "agreement": "No functional has one.", "rev-vdW-DF2, if every adsorbate crowds every other": "none", "solids_within_a_cycle": "At 125 °C rev-vdW-DF2 favours solid C after O2, by 1.50 eV an atom; and Cu3N (which is unstable to its elements at 300 °C, and so stands for an impure film) after NH3, by 0.07 eV an atom. The model keeps such atoms on top, for another dose to remove, so a real film may be less pure, or that solid."}}